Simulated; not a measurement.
{"formula": "CeScSb", "space_group": "I4/mmm", "property": "electric field gradients and quadrupole couplings", "method": {"name": "r²SCAN+rVV10", "program": "dft", "known_error": "In our tests on 74 crystals, none a known magnet or with a U, 83 quadrupole couplings lay typically 10% from the measured ones, but small ones can be far off, and in four salts with nearly degenerate d orbitals Fe's Mössbauer splittings were mostly 1.6 to 3 times too large."}, "notes": ["The gradients are for atoms at rest. Vzz is the tensor's principal value of largest size. A coupling is the size of eQVzz/h, for the isotope's tabulated quadrupole moment Q (Stone, IAEA, INDC(NDS)-0833, 2021).", "Spin–orbit coupling is left out, which can move the gradients at and beside Ce and Sb. In our tests it moved some heavy elements' by next to nothing, and Bi's in Bi₂Se₃ by over half.", "The gradients are those of the magnetic state, whose order, uneven filling of the orbitals or slight distortion can give a site a gradient or an asymmetry that the structure's symmetry forbids. Where it makes a site's atoms differ, the largest is given. An NQR line leaves out the hyperfine field of that order, which would split it.", "The remaining notes are on the crystal's structure and ground state.", "r²SCAN leaves the 4f electron of trivalent Ce at the Fermi level, which can make an insulator a metal. A partly filled 4f shell has several states in r²SCAN, and a calculation can end in one that is up to 0.1 eV per atom above the lowest.", "r²SCAN+rVV10 can give a metal moments that are too large, or that the real one lacks, and can choose the wrong order."], "caution": "Some of these results are doubtful; see the notes after them.", "values": {"sites": {"Ce": {"Vzz_1e21_V_per_m2": null}, "Sc": {"Vzz_1e21_V_per_m2": -1.57, "asymmetry": 0.38, "isotope": "45Sc", "quadrupole_coupling_size_MHz": 8.35, "highest_NQR_line_MHz": 1.76}, "Sb": {"Vzz_1e21_V_per_m2": 0.92, "asymmetry": 0.0, "Vzz_axis": "along c (towards a neighbouring Ce)", "isotope": "121Sb", "quadrupole_coupling_size_MHz": 12.0, "highest_NQR_line_MHz": 3.61}}}, "structure": {"cell": {"a": 4.446, "c": 16.945}, "sites": [["Ce", "4e", 0, 0, 0.1787], ["Sc", "4c", 0, 0.5, 0], ["Sb", "4e", 0, 0, 0.3768]], "relaxed_in": "r²SCAN+rVV10", "starting_structure": "a calculated one from the Materials Project"}, "ground_state": {"method": "r²SCAN+rVV10", "program": "dft", "energy_above_hull_meV_per_atom": 0, "magnetic_order": "ferromagnetic"}, "notes_on_the_results": {"notes": ["In 10²¹ V/m², Vzz comes out as −3.28 (asymmetry 0.00) at Ce. That isn't given as a value, since the f shell may be partly filled, and this calculation can't be relied on for which of its orbitals are filled.", "By Löwdin's projections, Sb's p orbital along the axis of Vzz holds 1.32 electrons, and the two across it 1.30 each on average. These counts move charge from anions to cations, so they compare only between sites with like neighbours, and to about 0.03 electron. In our tests an imbalance of under 0.2 electron followed the gradient poorly.", "At Sc, a coarser mesh of k-points may change the gradient by up to a quarter, or by 0.04 × 10²¹ V/m² where it is small.", "The remaining notes are on the crystal's structure and ground state.", "An estimate puts this formula's other structure higher. It rests on a stored DFT result in the DFT code's r²SCAN, shifted by a fit to the scale of the DFT code's r²SCAN+rVV10. Only the shift depends on a structure that a learned potential relaxed.", "A further run with spin–orbit coupling ended with markedly other moments than the ground state's, which may or may not be the coupling's doing."]}, "run_times": {"this_property": ["r²SCAN+rVV10 single point with electric field gradients, 2 runs (6 atoms, spin-polarised): 54 s (1,125 k-points) and 91 s (2,352 k-points) on 16 vCPUs (AMD EPYC).", "r²SCAN+rVV10 single point (6 atoms, 512 k-points, spin-polarised): 2.1 min on 4 vCPUs (AMD EPYC).", "Together these used 47 vCPU-minutes."]}}